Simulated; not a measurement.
{"formula": "La4SbP3", "space_group": "Pmmm", "property": "optical response and colour of a metal", "method": {"name": "r²SCAN+rVV10", "program": "dft", "known_error": "In our tests on 21 metals, its reflectance near 633 nm missed the measured one by 4 percentage points in the median, but by 19 to 28 in copper, TiN and AuAl₂, and in an earlier test by 38 in VN."}, "notes": ["The spectrum is that of independent particles, without local fields or spin–orbit coupling. The free electrons' damping isn't calculated, but taken as 0.1 eV. The transitions between bands are smeared by 0.1 eV, and their lifetimes, which would smooth peaks and dips, are left out.", "A reflectance is a flat surface's at normal incidence, and the colour is that of its mirror reflection in daylight. They and ε are means over polarisations. The film is free-standing and has that mean ε, and the sunlight is AM1.5G. The sphere is far smaller than the wavelength, and a value for a range is a mean over photon energy. The dip is the lowest clear local minimum from 390 to 750 nm, and its place is only rough.", "r²SCAN+rVV10 misplaces the f levels of La, so the transitions from or to them are unreliable."], "caution": "Some of these results are doubtful; see the notes after them.", "values": {"unscreened_plasma_energy_of_free_electrons_eV": null, "polarisation_of_plasmon_and_onset": "none, as they are those of the mean ε", "lowest_plasmon_eV": null, "interband_onset_eV": null, "reflectance_percent": {"450 nm": 34, "550 nm": 31, "633 nm": 33, "650 nm": 34}, "permittivity_at_633_nm": {"ε1": 7.5, "ε2": 8.2}, "dip_in_reflectance": {"wavelength_nm": 520, "reflectance_percent": 31}, "interband_ε2": {"0.5 eV": 10, "0.75 eV": 12, "1 eV": 9.7, "1.25 eV": 8.9, "1.5 eV": 8.9, "2 eV": 8.0, "3 eV": 9.0, "5 eV": 7.3}, "colour_CIELAB": {"L*": 63, "a*": 3, "b*": -3, "C*": 5}, "sunlight_absorbed_by_an_opaque_piece_percent": 65, "daylight_through_a_10_nm_film_percent": 48, "width_of_hyperbolic_range_eV": 0.0, "absorption_of_a_small_sphere_in_water_um2_per_um3": {"400 to 700 nm": 11, "700 to 1350 nm": 4.9}, "mean_interband_ε2_from_800_to_2500_nm": 10}, "structure": {"cell": {"a": 4.346, "b": 6.196, "c": 8.754}, "sites": [["La", "1a", 0, 0, 0], ["La", "1c", 0, 0, 0.5], ["La", "2t", 0.5, 0.5, 0.2664], ["Sb", "1e", 0, 0.5, 0], ["P", "1g", 0, 0.5, 0.5], ["P", "2s", 0.5, 0, 0.2536]], "relaxed_in": "r²SCAN+rVV10", "starting_structure": "a calculated one from the Alexandria database"}, "ground_state": {"method": "r²SCAN+rVV10", "program": "dft", "energy_above_hull_meV_per_atom": 46, "magnetic_order": "none"}, "notes_on_the_results": {"notes": ["In this method it is a semimetal, whose few free carriers depend on how the Fermi level is smeared. Their plasma energy comes out about 0.7 eV (0.6 along a, 0.7 along b and 0.6 along c), which is too rough to count as a value, and the plasmon gets none either.", "Up to 8 eV, the mean ε₂ of the transitions between bands has local peaks of 12 at 0.7 eV, 11 at 4.0 eV and 9.1 at 6.0 eV. It is already over 1 at 0.3 eV, the lowest energy that is looked at, so no onset is given.", "The absorption of a small sphere of it in water has no strong, clear peak between 0.5 and 5 eV, but rises to 46 μm² per μm³ by 5 eV. The sphere's plasmon needs ε₁ near −3.5 and a small ε₂.", "From 6.07 eV to 6.13 eV, ε₁ is negative for one polarisation and positive for another. But to count as hyperbolic it has to be larger in size than ε₂ in both, and no such range is 0.05 eV wide. Within that stretch it comes nearest at 6.10 eV, where ε is 0.03 + 8.9i along a, 0.26 + 9.1i along b and −0.21 + 9.2i along c.", "The remaining notes are on the crystal's structure and ground state.", "The ground state's bands, in r²SCAN+rVV10, touch or overlap only slightly, and that functional can close a real gap."]}, "run_times": {"this_property": ["r²SCAN+rVV10 single point with independent-particle optics (8 atoms, 240 k-points, 60-point k-mesh for the optics, 149 bands, k·p interpolation between the k-points): 78 s on 4 vCPUs (AMD EPYC)."]}}